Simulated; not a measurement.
{"formula": "Li2SrPuCl8", "space_group": "P-1", "property": "relaxed structure and formation energy", "method": {"name": "r²SCAN+U (U = 1 eV on Pu)", "program": "dft", "known_error": "On 18 oxides and halides of Np and Pu in our tests, each left out of the fit of its elements' energies, it missed measured formation enthalpies by 0.04 eV per atom on average, but, partly against estimated enthalpies, it put some halides 0.05 to 0.27 too low."}, "notes": ["A learned potential took the relaxation's first steps, and DFT finished it. No distortion of lower symmetry was looked for, except any that an order of spins or orbitals brings, so the crystal may be unstable against one.", "The values with spin–orbit coupling rest on a further run, with no atom moved and the spins started along c. All the others leave it out.", "The hull is built from a list of measured and predicted phases of these elements, in the same method. Most of those were relaxed by a learned potential and then loosely by DFT, which in a few left the potential's cell as it was.", "The energies of the metals with a U, and of O₂, F₂ and Cl₂, each have a shift that is fitted to measured formation enthalpies.", "The density takes Pu's mass number as 244.", "A label such as Cl1 counts that element's sites, in the structure's order.", "The formation energy is relative to bcc Li, fcc Sr (ferromagnetic in r²SCAN, unlike the real metal; the moments lower that metal by about 8 meV per Sr atom), Pu's fitted energy and Cl₂'s fitted energy.", "Our list of phases has no other structure of this formula, so none was compared.", "The moments on plutonium are the spins alone, without the orbital moment, which opposes the spin and is usually as large or larger. The real moments on plutonium, and their order, may be quite different, or they may vanish.", "Plutonium has no stable isotope, so this crystal is radioactive.", "The formation energy isn't corrected for spin–orbit coupling.", "In our tests on NpO₂ and PuO₂, the gap in r²SCAN+U was 0.9 to 1.4 eV too narrow (against the measured gaps in McCleskey et al., J. Appl. Phys. 113, 013515, 2013).", "r²SCAN+U can choose the wrong magnetic order, or give one to a crystal that really has none."], "caution": "Some of these results are doubtful; see the notes after them.", "structure": {"cell": {"a": 6.165, "b": 6.275, "c": 8.562, "alpha": 86.91, "beta": 86.21, "gamma": 88.23}, "sites": [["Li", "2i", 0.4591, 0.4696, 0.1991], ["Sr", "1a", 0, 0, 0], ["Pu", "1b", 0, 0, 0.5], ["Cl", "2i", 0.2275, 0.8198, 0.7243], ["Cl", "2i", 0.2339, 0.8253, 0.268], ["Cl", "2i", 0.2594, 0.3137, 0.4625], ["Cl", "2i", 0.2913, 0.3397, 0.9847]], "relaxed_in": "r²SCAN+U (U = 1 eV on Pu)", "before_relaxation": {"source": "a calculated one from the Alexandria database", "space_group": "P2/m", "cell": {"a": 6.245, "b": 8.685, "c": 6.266, "beta": 94.36}, "sites": [["Li", "2i", 0, 0.1896, 0], ["Sr", "1g", 0.5, 0, 0.5], ["Pu", "1h", 0.5, 0.5, 0.5], ["Cl", "2m", 0.1942, 0, 0.8178], ["Cl", "2n", 0.2329, 0.5, 0.783], ["Cl", "4o", 0.2828, 0.273, 0.2968]]}}, "values": {"formation_energy_eV_per_atom": -2.192, "energy_above_hull_meV_per_atom": 49, "band_gap_eV": 1.39, "gap_is_direct": false, "least_direct_gap_eV": 1.41, "density_g_per_cm3": 3.17, "volume_Å3_per_atom": 27.49, "magnetic_order": "ferromagnetic", "kind_of_order_is_decided_in_this_method": false, "net_moment_μB_per_formula_unit": 4.0, "band_gap_with_spin_orbit_eV": 1.52, "dimensions_of_bonding": 3, "is_polar": false, "nearest_neighbours_Å": {"Li–Cl": 2.36, "Pu–Cl": 2.57, "Sr–Cl": 2.82}, "neighbours": {"Li": "5 Cl at 2.36 to 2.70 Å [distorted LiCl₅ square pyramid]", "Sr": "6 Cl (2 at 2.82, 2 at 2.93 and 2 at 2.94 Å) [SrCl₆ octahedron, angles 75 to 105°]", "Pu": "6 Cl (2 at 2.57 and 4 at 2.64 Å) [PuCl₆ octahedron, angles 85 to 95°]", "Cl1 and Cl2": "1 Pu at 2.64 Å, 1 Li at 2.66 to 2.70 Å and 1 Sr at 2.93 to 2.94 Å", "Cl3": "1 Pu at 2.57 Å and 1 Li at 2.65 Å", "Cl4": "2 Li at 2.36 and 2.42 Å (91° apart) and 1 Sr at 2.82 Å"}, "shortest_distances_of_other_pairs_Å": {"Li–Li": 3.42}, "lowest_mixture_of_other_formulas": [{"formula": "Li2PuCl6", "space_group": "P4_2/mnm", "share_of_atoms": 0.75, "formation_energy_eV_per_atom": -2.042, "structure_is_from": "Alexandria"}, {"formula": "SrCl2", "space_group": "Fm-3m", "share_of_atoms": 0.25, "formation_energy_eV_per_atom": -2.837, "structure_is_from": "the Materials Project"}], "energy_above_that_mixture_meV_per_atom": 49}, "notes_on_the_results": {"notes": ["The lowest orders that were compared lie within 1 meV per magnetic atom of each other, so in this method the crystal would order only below about 10 K, if at all, unless other pairs of spins couple more strongly.", "The crystal's relaxation began in space group P2/m with 12 atoms in the primitive cell, and didn't keep that symmetry.", "Through its 5 Cl, Li shares an edge with 1 Li, and corners with 4 Sr and 3 Pu. Through its 6 Cl, Sr shares edges with 2 Pu, and corners with 8 Li. Through its 6 Cl, Pu shares edges with 2 Sr, and corners with 6 Li.", "The magnetic order is undecided, since the lowest states are too close to rank with confidence.", "Occupations of the f shells' natural orbitals, out of 1 for each spin, with U = 1 eV on Pu: Pu, majority 0.99 × 4, 0.22, 0.17, 0.07 and minority 0.13, 0.11, 0.09, 0.04 × 2, 0.03, 0.00. These 5f orbitals are found without spin–orbit coupling, which would mix them, so the real states are combinations of them.", "The electrons with a U may settle in several states, and this is the lowest that a search found in this cell. The orbitals with a U have less symmetry than the starting structure, and the atoms were free to follow. An order of f orbitals can distort a crystal far more here than it really does.", "The band gap is indirect, from the zone-boundary point k = (0.5, 0, 0) to the zone-boundary point k = (0, 0, 0.5). Both edges of the gap belong to the majority spin. The least direct gap within one spin lies at the zone-boundary point k = (0.5, 0, 0). Here k is in the reciprocal axes of the conventional cell."]}, "run_times": {"relaxation_and_ground_state": ["The learned potential PET-OMat, first guess at the structure, which DFT may not use (12 atoms): 9 s on 4 vCPUs (AMD EPYC).", "r²SCAN+U single point, 11 runs (12 atoms, spin-polarised): from 51 s (18 k-points, light settings) to 1.9 min (32 k-points) on 4 vCPUs (Intel Xeon), summing to 12 min.", "r²SCAN+U single point, 9 runs (spin-polarised): from 22 s (24 atoms, 12 k-points, light settings) to 87 s (12 atoms, 120 k-points) on 16 vCPUs (Intel Xeon), summing to 6.4 min.", "r²SCAN+U search for the lowest filling of the orbitals, 3 runs (12 atoms, 8 k-points, spin-polarised, light settings): 59 s to 2.1 min each on 4 vCPUs (Intel Xeon), summing to 4.2 min.", "r²SCAN+U relaxation, 2 runs (12 atoms, spin-polarised): 86 s (32 k-points, 5 steps) and 8.7 min (36 k-points, 29 steps) on 16 vCPUs (Intel Xeon).", "r²SCAN+U single point with band energies, 3 runs (12 atoms, spin-polarised): from 21 s (24 k-points, bands at 18 k-points) to 86 s (120 k-points, bands at 37 k-points) on 16 vCPUs, summing to 2.7 min.", "r²SCAN+U+SOC single point with band energies, 2 runs (12 atoms, 24 k-points): 3.5 min (bands at 18 k-points) and 7.2 min (with a search for the band edges over many further k-points) on 16 vCPUs (Intel Xeon).", "Together these used 9.1 vCPU-hours."]}}